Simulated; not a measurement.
{"formula": "LiCuNpO4", "space_group": "Imma", "property": "electric field gradients and quadrupole couplings", "method": {"name": "r²SCAN+U (U = 1 eV on Np)", "program": "dft", "known_error": "In our tests on 74 crystals, none a known magnet or with a U, 83 quadrupole couplings lay typically 10% from the measured ones, but small ones can be far off, and in four salts with nearly degenerate d orbitals Fe's Mössbauer splittings were mostly 1.6 to 3 times too large."}, "notes": ["The gradients are for atoms at rest. Vzz is the tensor's principal value of largest size. A coupling is the size of eQVzz/h, for the isotope's tabulated quadrupole moment Q (Stone, IAEA, INDC(NDS)-0833, 2021). A site's number counts its element's sites in the structure's order.", "Spin–orbit coupling is left out, which can move the gradients at and beside Np. In our tests it moved some heavy elements' by next to nothing, and Bi's in Bi₂Se₃ by over half.", "The gradients are those of the magnetic state, whose order, uneven filling of the orbitals or slight distortion can give a site a gradient or an asymmetry that the structure's symmetry forbids. Where it makes a site's atoms differ, the largest is given. An NQR line leaves out the hyperfine field of that order, which would split it.", "The remaining notes are on the crystal's structure and ground state.", "r²SCAN binds monovalent Cu in oxides too weakly against divalent Cu and the metal, by about 0.1 eV for each Cu atom in our test against measurement. So it makes Cu₂O unstable against CuO and Cu, though the real one is stable.", "The ground state's moments on neptunium are the spins alone, without the orbital moments that spin–orbit coupling brings. The real moments on neptunium, and their order, may be quite different, or they may vanish.", "r²SCAN+U can choose the wrong magnetic order, or give one to a crystal that really has none."], "caution": "Some of these results are doubtful; see the notes after them.", "values": {"sites": {"Li": {"Vzz_1e21_V_per_m2": 0.09, "asymmetry": 0.84, "isotope": "7Li", "quadrupole_coupling_size_MHz": 0.087, "highest_NQR_line_MHz": 0.049}, "Cu": {"Vzz_1e21_V_per_m2": -8.41, "asymmetry": 0.06, "Vzz_axis": "towards a neighbouring O", "isotope": "63Cu", "quadrupole_coupling_size_MHz": 44.8, "highest_NQR_line_MHz": 22.4}, "Np": {"Vzz_1e21_V_per_m2": null}, "O1": {"Vzz_1e21_V_per_m2": 2.78, "asymmetry": 0.04, "isotope": "17O", "quadrupole_coupling_size_MHz": 1.72, "highest_NQR_line_MHz": 0.517}, "O2": {"Vzz_1e21_V_per_m2": -0.73, "asymmetry": 0.41, "isotope": "17O", "quadrupole_coupling_size_MHz": 0.452, "highest_NQR_line_MHz": 0.132}}}, "structure": {"cell": {"a": 6.174, "b": 7.25, "c": 7.982}, "sites": [["Li", "4e", 0, 0.25, 0.6114], ["Cu", "4c", 0.25, 0.25, 0.25], ["Np", "4a", 0, 0, 0], ["O", "8h", 0, 0.0377, 0.7714], ["O", "8i", 0.2212, 0.25, 0.0196]], "relaxed_in": "r²SCAN+U (U = 1 eV on Np)", "starting_structure": "a calculated one from the Alexandria database"}, "ground_state": {"method": "r²SCAN+U", "program": "dft", "energy_above_hull_meV_per_atom": 145, "magnetic_order": "ferromagnetic", "kind_of_order_is_decided_in_this_method": false}, "notes_on_the_results": {"notes": ["In 10²¹ V/m², Vzz comes out as −82.6 (asymmetry 0.32) at Np. That isn't given as a value, since the f shell may be partly filled, and this calculation can't be relied on for which of its orbitals are filled.", "Among the atoms of Cu, Vzz lies along 2 different directions.", "By Löwdin's projections, Cu's d orbitals hold 9.62 electrons, and dxy + dx²−y² − (dxz + dyz)/2 − dz² is +0.26, with z along the axis of Vzz. These counts move charge from anions to cations, so they compare only between sites with like neighbours, and to about 0.03 electron. A positive imbalance makes Vzz more positive, but uneven p orbitals, which aren't counted, often outweigh it.", "At Li, O1 and O2, a coarser mesh of k-points may change the gradient by up to a quarter, or by 0.04 × 10²¹ V/m² where it is small.", "Where the asymmetry is near 1, Vzz's sign and axis say little.", "The remaining notes are on the crystal's structure and ground state.", "The magnetic order is undecided, since the lowest states are too close to rank with confidence.", "The electrons with a U may settle in several states, and this is the lowest that a search found in this cell.", "The crystal comes out as a metal with its U, which suits insulators: a U favours moments, and an order of charges or orbitals that would open a gap can be missed.", "Spin–orbit coupling takes the ground state's density of states at the Fermi level from 0.04 to 0.14 per eV per atom."]}, "run_times": {"this_property": ["r²SCAN+U single point with electric field gradients, 2 runs (14 atoms, spin-polarised): 67 s (8×8×8 k-mesh) and 85 s (1,152 k-points) on 16 vCPUs (Intel Xeon).", "r²SCAN+U single point (14 atoms, 8×8×8 k-mesh, spin-polarised): 40 s on 16 vCPUs (Intel Xeon).", "Together these used 51 vCPU-minutes."]}}